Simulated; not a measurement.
{"formula": "CaYAu6", "space_group": "C2/m", "property": "optical response and colour of a metal", "method": {"name": "r²SCAN", "program": "dft", "known_error": "In our tests on 21 metals, its reflectance near 633 nm missed the measured one by 4 percentage points in the median, but by 19 to 28 in copper, TiN and AuAl₂, and in an earlier test by 38 in VN."}, "notes": ["The spectrum is that of independent particles, without local fields or spin–orbit coupling. The free electrons' damping isn't calculated, but taken as 0.1 eV. The transitions between bands are smeared by 0.1 eV, and their lifetimes, which would smooth peaks and dips, are left out.", "A reflectance is a flat surface's at normal incidence, and the colour is that of its mirror reflection in daylight. They and ε are means over polarisations. The film is free-standing and has that mean ε, and the sunlight is AM1.5G. The sphere is far smaller than the wavelength, and a value for a range is a mean over photon energy.", "r²SCAN puts the filled d bands of Au too high, so any transitions from them begin too low, in a true metal by some tenths of an eV.", "The lowest plasmon is taken as the first energy at which ε₁ rises through zero with an ε₂ under 2, or under 5 if that zero is sharp. The strongest peak of energy loss can lie far higher. Over 8 eV ε₁ often grazes zero, so the plasmon can be many eV wide, and another zero could have counted. Its energy hasn't been tested against measurement."], "values": {"unscreened_plasma_energy_of_free_electrons_eV": 5.73, "least_unscreened_plasma_energy_over_polarisations_eV": 5.38, "polarisation_of_plasmon_and_onset": "none, as they are those of the mean ε", "lowest_plasmon_eV": 11.35, "interband_onset_eV": null, "reflectance_percent": {"450 nm": 45, "550 nm": 62, "633 nm": 76, "650 nm": 78}, "permittivity_at_633_nm": {"ε1": -12, "ε2": 7.3}, "interband_ε2": {"0.5 eV": 80, "0.75 eV": 48, "1 eV": 35, "1.25 eV": 25, "1.5 eV": 20, "2 eV": 6.6, "3 eV": 5.8, "5 eV": 6.1}, "plasmonic_quality_−ε1/ε2_at_633_nm": 1.7, "colour_CIELAB": {"L*": 84, "a*": 4, "b*": 18, "C*": 19}, "sunlight_absorbed_by_an_opaque_piece_percent": 29, "daylight_through_a_10_nm_film_percent": 47, "width_of_hyperbolic_range_eV": 0.0, "absorption_of_a_small_sphere_in_water_um2_per_um3": {"400 to 700 nm": 33, "700 to 1350 nm": 3.3}, "mean_interband_ε2_from_800_to_2500_nm": 38}, "structure": {"cell": {"a": 9.214, "b": 4.439, "c": 8.866, "beta": 118.73}, "sites": [["Ca", "2a", 0, 0, 0], ["Y", "2c", 0, 0, 0.5], ["Au", "4i", 0.2484, 0, 0.8733], ["Au", "4i", 0.2515, 0, 0.3763], ["Au", "4i", 0.4984, 0, 0.2503]], "relaxed_in": "r²SCAN", "starting_structure": "a calculated one from the Alexandria database"}, "ground_state": {"method": "r²SCAN", "program": "dft", "energy_above_hull_meV_per_atom": 54, "magnetic_order": "none"}, "notes_on_the_results": {"notes": ["The free electrons' plasma energy is 5.73 eV (6.0 along b, 5.8 at 15° from a and 5.4 at 43° from c). The mean ε₁ first rises through zero at 3.11 eV, but with an ε₂ of 6.2 that is too damped to count as a plasmon. The lowest zero that is sharp, or has little loss, is the plasmon at 11.35 eV.", "Up to 8 eV, the mean ε₂ of the transitions between bands has a local peak of 7.9 at 4.1 eV. It is already over 1 at 0.3 eV, the lowest energy that is looked at, so no onset is given. A clear window, in which it stays under 1 just above the plasmon, is looked for only where the plasmon lies under 5 eV.", "At 633 nm, by axis, ε is −14 + 6.4i along b, −13 + 7.2i along c and −9.9 + 8.4i perpendicular to the bc plane. Depending on the polarisation, the reflectance runs from 70 to 81%, a contrast of 11 points.", "Between 0.5 and 5 eV, a small sphere of it in water absorbs with its most prominent peak at 2.78 eV, where its cross-section for each volume is 48 μm² per μm³ and ε is −2.7 + 5.5i for the polarisation that absorbs most. By 5 eV that cross-section has risen further, to 68. The sphere's plasmon needs ε₁ near −3.5 and a small ε₂.", "From 4.34 eV to 5.73 eV, ε₁ is negative for one polarisation and positive for another, and that is the widest of several such stretches. But to count as hyperbolic it has to be larger in size than ε₂ in both, and no such range is 0.05 eV wide. Within that stretch it comes nearest at 5.59 eV, where ε is −0.50 + 5.1i nearly perpendicular to the bc plane and 0.51 + 5.2i at 5° from c."]}, "run_times": {"this_property": ["r²SCAN single point with independent-particle optics (8 atoms, 400 k-points, 200-point k-mesh for the optics, 126 bands, k·p interpolation between the k-points): 2.6 min on 4 vCPUs (AMD EPYC)."]}}